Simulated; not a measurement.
{"formula": "Sr2CaPN", "space_group": "P4/mmm", "property": "electronic permittivity and Born charges", "method": {"name": "HSE06 perturbation theory, with the ions held, on the structure from r²SCAN", "program": "dft", "known_error": "In our tests of HSE06 on 19 crystals without moments, the electronic permittivity was typically 2% from the measured one, and at worst 35% too low."}, "notes": ["The indices and the reflectance, at normal incidence, hold well below the gap and above the vibrations, and the polarisability is by Clausius and Mossotti's relation. A single permittivity is a mean over directions, and the single index and the reflectance follow from the mean electronic permittivity. The principal indices are listed lowest first, and the birefringence is their spread.", "Tensors have x along a and y in the plane of a and b, and a Born tensor is that of the atom at its site's listed position, with a row for each direction of the field.", "The structure's stability wasn't tested in HSE06."], "caution": "Some of these results are doubtful; see the notes after them.", "values": {"electronic_permittivity": 7.11, "refractive_index": 2.67, "principal_refractive_indices": [2.56, 2.718, 2.718], "birefringence": 0.158, "reflectance_below_the_gap": 0.207, "electronic_polarisability_Å3_per_formula_unit": 19.3, "electronic_permittivity_tensor": [[7.39, 0, 0], [0, 7.39, 0], [0, 0, 6.55]], "born_charges_e": [{"site": "Sr", "mean": 2.41, "tensor": [[2.6, 0, 0], [0, 2.4, 0], [0, 0, 2.23]]}, {"site": "Ca", "mean": 2.63, "tensor": [[2.61, 0, 0], [0, 2.61, 0], [0, 0, 2.66]]}, {"site": "P", "mean": -3.32, "tensor": [[-3.42, 0, 0], [0, -3.42, 0], [0, 0, -3.12]]}, {"site": "N", "mean": -4.13, "tensor": [[-4.18, 0, 0], [0, -4.18, 0], [0, 0, -4.01]]}]}, "structure": {"cell": {"a": 5.053, "c": 4.723}, "sites": [["Sr", "2e", 0, 0.5, 0.5], ["Ca", "1a", 0, 0, 0], ["P", "1c", 0.5, 0.5, 0], ["N", "1b", 0, 0, 0.5]], "relaxed_in": "r²SCAN", "starting_structure": "a calculated one from the Alexandria database"}, "ground_state": {"method": "r²SCAN", "program": "dft", "energy_above_hull_meV_per_atom": 64, "magnetic_order": "none"}, "notes_on_the_results": {"notes": ["Where the gap without exact exchange is narrow or closed, as it is here, HSE06's electronic permittivity can be far off.", "The remaining notes are on the crystal's structure and ground state.", "At its size, the gap in r²SCAN is typically 20 to 40% too narrow, by our tests, and can be under half the real one."]}, "run_times": {"this_property": ["HSE06 single point (5 atoms, 72 k-points): 7 s on 16 vCPUs (Intel Xeon).", "HSE06 DFPT permittivity and Born charges with their ground state (5 atoms, 72 k-points, 10×10×10 k-mesh for the field's response in a reduced basis, 12×12×12 k-mesh for the sum of the electric susceptibility, 3×3×3 k-mesh for the exact exchange in that response): 8.0 min on 16 vCPUs (Intel Xeon).", "Together these used 2.2 vCPU-hours."]}}